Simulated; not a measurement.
{"formula": "Ti6IrSn2", "space_group": "P-62m", "property": "orbital make-up of the electronic states", "method": {"name": "r²SCAN, with Löwdin's projections of the states", "program": "our DFT code", "known_error": "In our tests on 61 crystals, our DFT code and VASP agreed within 0.05 eV on a centre and 1 point on a share nine times in ten, but another choice of orbitals often changes a share by 10 to 60% of itself, and typically moves a centre by 0.1 eV, or by 0.3 for an early metal's d and 0.7 for a metal's p."}, "notes": ["Our DFT code projects the states on free atoms' orbitals, made orthogonal by Löwdin's method, and our own script averages over energy, so counts and shares are approximate.", "A shell's centre is the mean energy of the middle 80% of its filled states, over all its element's atoms, and its marks are the means around their 10% and 90% points. Its count includes its share of the bonds, so a formally empty shell has one too.", "Energies are from the Fermi level, and states are counted down to −12 eV, or −17 for Ti 3d, Sn 5s and Sn 5p. A shell may have gaps between its marks, so its centre is a mean and needn't be a level. Weight in a distant band can pull a mark far out, and the centre too.", "Densities of states are of both spins, and are converged to about 5%, except beside narrow peaks and in dips. Those at the Fermi level are averaged over about 0.1 eV, so beside a steep edge they take in its tail.", "The rest of the states lies in shells that aren't named, such as most elements' outer s, or in no orbital, as between the atoms. Most metals' empty p shells aren't projected on, so their neighbours' counts and shares take in part of that weight.", "These states are calculated without spin–orbit coupling, which would split Ir 5d and Sn 5p."], "caution": "The crystal's structure or ground state is in some doubt; see the notes after the results.", "structure": {"cell": {"a": 7.613, "c": 3.254}, "sites": [["Ti", "3f", 0.3872, 0, 0], ["Ti", "3g", 0.7459, 0, 0.5], ["Ir", "1a", 0, 0, 0], ["Sn", "2d", "1/3", "2/3", 0.5]], "relaxed_in": "r²SCAN", "starting_structure": "a calculated one from the Alexandria database"}, "values": {"filled_shells": {"Ti 3d": {"electrons_per_atom": 2.9, "centre_eV": -1.52, "lower_mark_eV": -4.1, "upper_mark_eV": -0.3}, "Ir 5d": {"electrons_per_atom": 7.9, "centre_eV": -3.72, "lower_mark_eV": -4.5, "upper_mark_eV": -2.3}, "Sn 5s": {"electrons_per_atom": 1.4, "centre_eV": -8.1, "lower_mark_eV": -9.6, "upper_mark_eV": -4.5}, "Sn 5p": {"electrons_per_atom": 3.2, "centre_eV": -3.08, "lower_mark_eV": -5.4, "upper_mark_eV": -1.3}}, "states_at_the_fermi_level_per_eV_per_atom": 0.48, "mean_states_per_eV_per_atom_in_ranges_from_the_fermi_level": {"−1.5 to 0 eV": 1.02, "−0.3 to 0 eV": 0.6, "0 to 0.3 eV": 0.64, "0 to 1.5 eV": 1.06}, "shares_at_the_fermi_level_percent": {"Ti 3d": 80, "Ir 5d": 6, "Sn 5p": 5, "the rest": 8}, "states_at_the_fermi_level_per_eV_per_atom_of_its_element": {"Ti 3d": 0.59, "Ir 5d": 0.26, "Sn 5s": 0.007, "Sn 5p": 0.11}}, "ground_state": {"method": "r²SCAN", "program": "our DFT code", "energy_above_hull_meV_per_atom": 37, "magnetic_order": "antiferromagnetic"}, "notes_on_the_results": {"notes": ["Within 1.5 eV of the Fermi level the density of states, per eV and atom and averaged over about 0.1 eV, is highest (1.54) at the upper end of that range. Within 1.5 eV of the Fermi level it is lowest (0.48) at the Fermi level.", "The remaining notes are on the crystal's structure and ground state.", "Only some starts reach its moments, and DFT often gives such a metal moments that the real one lacks, so this one's may not be real.", "In its magnetic order, a distortion shifts atoms by up to 0.01 Å, which is averaged out in the structure that is given."]}, "run_times": {"this_property": ["Our DFT code, r²SCAN single point with density of states (18 atoms, 6×6×6 k-mesh, 10×10×10 k-mesh for the density of states, spin-polarised): 3.2 min on 16 vCPUs (AMD EPYC)."]}}